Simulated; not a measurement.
{"formula": "NbIrCuGa", "space_group": "F-43m", "property": "band gap", "method": {"name": "HSE06, without phonons or spin–orbit coupling, but for the values that name the coupling", "program": "dft", "known_error": "In our tests on nine compounds of Pd, Pt or Ir without moments, none an oxide, fluoride or chloride, HSE06 missed the measured gap by 0.3 eV on average, either way."}, "notes": ["In our tests on eight semiconductors of Ru or Ir, HSE06's gaps were 0.3 eV wider than measured on average, and r²SCAN's were the nearer in six.", "HSE06's band edges were sought on its k-mesh, at points where the ground state's bands lie at or near their edges, and where its own levels pointed to a narrower gap. So a place that symmetry doesn't fix is usually taken from those bands, and is only rough.", "The change that spin–orbit coupling makes to the gap is from HSE06 made self-consistent with it.", "Coordinates of k are in the reciprocal axes of the conventional cell."], "values": {"band_gap_eV": 0.78, "gap_type": "indirect", "valence_top_at": "L", "conduction_bottom_at": "X", "least_direct_gap_eV": 1.6, "least_direct_gap_at": "near k = (0.67, 0.67, 0)", "band_gap_with_spin_orbit_eV": 0.76, "least_direct_gap_with_spin_orbit_eV": 1.45}, "structure": {"cell": {"a": 6.161}, "sites": [["Nb", "4a", 0, 0, 0], ["Ir", "4c", 0.25, 0.25, 0.25], ["Cu", "4d", 0.75, 0.75, 0.75], ["Ga", "4b", 0.5, 0.5, 0.5]], "relaxed_in": "r²SCAN", "starting_structure": "a calculated one from the Open Quantum Materials Database"}, "ground_state": {"method": "r²SCAN", "program": "dft", "energy_above_hull_meV_per_atom": 85, "band_gap_eV": 0.34, "band_gap_with_spin_orbit_eV": 0.32, "magnetic_order": "none"}, "run_times": {"this_property": ["HSE06 single point with band energies, 2 runs (4 atoms, bands at 1 k-point): 5 s (4×4×4 k-mesh) and 14 s (6×6×6 k-mesh) on 16 vCPUs.", "HSE06+SOC single point with band energies (4 atoms, 4×4×4 k-mesh, bands at 1 k-point): 30 s on 16 vCPUs (Intel Xeon).", "Together these used 13 vCPU-minutes."]}}